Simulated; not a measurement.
{"formula": "BaY2PdO5", "space_group": "P4/mbm", "property": "refractive index and optical absorption", "method": {"name": "r²SCAN by independent particles, moved to HSE06's gap, without excitons, local fields, phonons or spin–orbit coupling", "program": "dft", "known_error": "In our tests on 54 crystals with direct gaps over 1.2 eV, it missed the refractive index measured below the gap by 3% on average, while Abbe numbers were about a quarter too high, and absorption near the edge was often only half the measured."}, "notes": ["If this gap lies between the filled and the empty d levels of Pd, excitations within that shell can absorb light far below it.", "The onsets share the error of HSE06's gap. We have no test on such crystals, and in our tests on nine compounds of Pd, Pt or Ir without moments, none an oxide, fluoride or chloride, HSE06 missed the measured gap by 0.3 eV on average, either way.", "Coordinates of k are in the reciprocal axes of the conventional cell.", "The remaining notes are on the crystal's structure and ground state.", "In our tests on compounds of Rh, Ir, Pd, Pt or Au with oxygen or a halogen, the gap in r²SCAN was typically 30 to 50% narrower than HSE06's, which may itself be too wide."], "structure": {"cell": {"a": 6.526, "c": 5.86}, "sites": [["Ba", "2a", 0, 0, 0], ["Y", "4h", 0.1736, 0.6736, 0.5], ["Pd", "2d", 0, 0.5, 0], ["O", "2b", 0, 0, 0.5], ["O", "8k", 0.3593, 0.8593, 0.2587]], "relaxed_in": "r²SCAN", "starting_structure": "a measured one from the Crystallography Open Database"}, "values": {"refractive_index_at_long_wavelengths": 2.14, "electronic_permittivity": 4.56, "refractive_index_at_589_nm": 2.19, "refractive_index_at_589_nm_by_polarisation": {"across c": 2.16, "along c": 2.25}, "birefringence_at_long_wavelengths": 0.082, "birefringence_at_589_nm": 0.098, "abbe_number": 29, "onset_of_direct_absorption_at_1_per_μm_eV": 4.1, "onset_above_band_gap_eV": 0.2, "onset_of_direct_absorption_at_10_per_μm_eV": 5.01, "direct_absorption_at_589_nm_per_μm": 0, "efficiency_of_an_ideal_solar_cell_0.5_μm_thick_by_direct_absorption_percent": 0.0}, "ground_state": {"method": "r²SCAN", "program": "dft", "energy_above_hull_meV_per_atom": 0, "magnetic_order": "none"}, "notes_on_the_results": {"notes": ["Every transition is moved up by 1.42 eV, which makes the least direct gap 4.06 eV, as in HSE06. The band gap in HSE06 is 3.90 eV, and without phonons nothing is absorbed between the two.", "The transition across r²SCAN's least direct gap, at a point near k = (0.18, 0.18, 0.42), is forbidden or nearly so: its Kane energy 2|p|²/m is under 0.01 eV. The first transition at that point whose mean Kane energy is 1 eV or more lies 2.46 eV higher.", "The polarisations' onsets lie close together: their spread, from where one reaches 1 per μm to where all do, is 0.03 eV.", "Up to 11 eV, the mean ε₂, smoothed, has 5 peaks, of which the lowest in energy and the most prominent are 0.99 at 4.4 eV, 5.8 at 6.3 eV, 5.6 at 9.5 eV and 5.9 at 10.4 eV."]}, "run_times": {"this_property": ["HSE06 single point with band energies (18 atoms, 36 k-points, bands at 6 k-points): 92 s on 16 vCPUs (AMD EPYC).", "r²SCAN single point with independent-particle optics, 2 runs (18 atoms, 72 k-points): 13 s (1 k-point for the optics, 69 empty bands) and 5.0 min (94 empty bands) on 4 vCPUs (AMD EPYC).", "Together these used 45 vCPU-minutes."]}}